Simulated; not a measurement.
{"formula": "KAs4O6I", "space_group": "P6/mmm", "property": "Seebeck coefficient against doping and temperature", "of": {"carriers": "holes"}, "method": {"name": "Boltzmann equation at a constant relaxation time, on r²SCAN's bands with spin–orbit coupling and without rVV10", "program": "The DFT code and BoltzTraP2 26.3.1", "known_error": "In our only tests with gaps over 1 eV in r²SCAN, on three oxides and TiCoSb, whose gaps reach 2.2 eV, it fell short of all 14 measured coefficients, typically by a third. Our checks add no k-points between the lines that a note describes, so a value can occasionally be off by several times what they show, above all where many bands cross near an edge, as in a supercell."}, "notes": ["Each mass is that of one parabolic band with as many holes and the same conductivity or Seebeck coefficient.", "The values without an axis are for grains of all orientations side by side.", "While one sign of carrier conducts, the coefficient depends on how the relaxation time changes with energy, and not on its length. The second set of values has scattering in proportion to the density of states, which in doped crystals missed measurements by more, nearly always falling short, and sometimes had the wrong sign.", "The highest power factor is sought among the dopings of 10¹⁷ to 10²¹ per cm³ that give the coefficient the carriers' own sign, and leave the Fermi level within 0.5 eV of the gap.", "Doping only moves the Fermi level in the static crystal's bands, which is crude at 10²¹ per cm³. Phonon drag and polarons are left out, and whether the crystal can be so doped or so heated isn't calculated.", "The remaining notes are on the crystal's structure and ground state.", "The gap in r²SCAN+rVV10 is typically 20 to 30% too narrow, by our tests."], "values": {"net_doping_per_cm3": [1e+18, 1e+19, 1e+20, 1e+21], "seebeck_coefficient_microvolt_per_K": {"300 K": [605, 407, 217, 63], "600 K": [687, 489, 292, 107], "900 K": [724, 525, 328, 132]}, "seebeck_coefficient_with_scattering_by_density_of_states_microvolt_per_K": {"300 K": [552, 355, 169, 47], "600 K": [644, 446, 252, 81], "900 K": [690, 492, 295, 109]}, "seebeck_coefficient_by_axis_microvolt_per_K": {"a": {"300 K": [608, 411, 220, 65], "600 K": [690, 492, 295, 109], "900 K": [726, 527, 329, 133]}, "c": {"300 K": [572, 374, 180, 29], "600 K": [643, 445, 248, 78], "900 K": [690, 492, 295, 115]}}, "conductivity_over_relaxation_time_1e18_per_ohm_m_s": {"300 K": [0.029, 0.29, 2.8, 25], "600 K": [0.026, 0.26, 2.5, 22], "900 K": [0.023, 0.23, 2.2, 20]}, "conductivity_over_relaxation_time_by_axis_1e18_per_ohm_m_s": {"a": {"300 K": [0.04, 0.4, 3.9, 35], "600 K": [0.036, 0.36, 3.6, 32], "900 K": [0.032, 0.32, 3.2, 28]}, "c": {"300 K": [0.0077, 0.076, 0.7, 3.1], "600 K": [0.0049, 0.049, 0.46, 2.8], "900 K": [0.0036, 0.036, 0.34, 2.5]}}, "fermi_level_below_the_valence_band_top_eV": {"300 K": [-0.12, -0.06, 0.01, 0.14], "600 K": [-0.29, -0.17, -0.05, 0.12], "900 K": [-0.49, -0.31, -0.12, 0.1]}, "conductivity_mass_in_electron_masses": {"300 K": [0.97, 0.97, 0.99, 1.1], "600 K": [1.1, 1.1, 1.1, 1.3], "900 K": [1.2, 1.2, 1.3, 1.4]}, "seebeck_mass_in_electron_masses": {"300 K": [2.4, 2.4, 2.4, 2.2], "600 K": [2.2, 2.2, 2.2, 2.0], "900 K": [2.0, 2.0, 2.0, 1.7]}, "highest_power_factor_over_relaxation_time_1e10_W_per_m_K2_s": {"300 K": 15, "600 K": 31, "900 K": 39}, "doping_at_that_power_factor_per_cm3": {"300 K": 3e+20, "600 K": 4e+20, "900 K": 6e+20}, "seebeck_coefficient_at_that_power_factor_microvolt_per_K": {"300 K": 141, "600 K": 169, "900 K": 181}, "gap_of_these_bands_eV": 3.0}, "structure": {"cell": {"a": 5.276, "c": 9.009}, "sites": [["K", "1a", 0, 0, 0], ["As", "4h", "1/3", "2/3", 0.2837], ["O", "6i", 0.5, 0, 0.1755], ["I", "1b", 0, 0, 0.5]], "relaxed_in": "r²SCAN+rVV10", "starting_structure": "a measured one from the Crystallography Open Database"}, "ground_state": {"method": "r²SCAN+rVV10", "program": "dft", "energy_above_hull_meV_per_atom": 0, "magnetic_order": "none"}, "notes_on_the_results": {"notes": ["The bands have a gap of 3.00 eV, against a gap of 3.07 eV without spin–orbit coupling.", "Within 0.3 eV of their top, the valence bands have maxima at L (3 valleys). Valleys with a barrier of under 15 meV between them count as one. Where two bands cross, the interpolation can make the crossing look like a valley.", "The sums count the calculated bands' states within 1.2 eV of the band edges, with BoltzTraP2's limit on the Fermi function's argument (fd._FD_XMAX) set to 60. For the second set, our script finds the mean squared velocity at each energy in bins of 0.005 meV, on up to eight randomly shifted k-meshes.", "BoltzTraP2 interpolated the bands from 216 k-points that symmetry leaves distinct, and misses further points near the edges by about 1 meV. The crystal's lattice planes lie up to 9.0 Å apart, so each k-point near a band edge was put on a line of 16 across the zone, at right angles to those planes. As a check, the sums were repeated with lines of half as many, and with a Fourier series that is smoother from one line to the next, each time with other random shifts. That changes the given tables of Seebeck coefficients and conductivities by 1% or less, with a coefficient's size taken as at least 86 μV/K and at most 500."]}, "run_times": {"this_property": ["r²SCAN single point, 2 runs (12 atoms): 7 s (75 k-points) and 7 s (196 k-points) on 4 vCPUs (AMD EPYC).", "r²SCAN single point with band energies, 3 runs (12 atoms, 75 k-points): from 7 s (bands at 9 k-points) to 13 s (bands at 49 k-points) on 4 vCPUs (AMD EPYC), summing to 28 s.", "r²SCAN+SOC single point with band energies, 3 runs (12 atoms, 75 k-points): from 6 s (bands at 20 k-points) to 28 s (bands at 98 k-points) on 16 vCPUs, summing to 43 s.", "r²SCAN+SOC single point with band energies (12 atoms, 75 k-points, bands at 120 k-points): 96 s on 4 vCPUs (Intel Xeon).", "BoltzTraP2, band interpolation and Boltzmann transport, 3 runs (12 atoms, 8 bands): from 12 s (216 irreducible k-points) to 15 s (144 irreducible k-points) on 4 vCPUs (AMD EPYC), summing to 39 s.", "BoltzTraP2, band interpolation and search for valleys (12 atoms, 8 bands, 102 irreducible k-points): 2 s on 4 vCPUs (Intel Xeon).", "Together these used 23 vCPU-minutes."]}}